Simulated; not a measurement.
{"material": "amorphous Hf₀.₆P₀.₄O₁.₆N₀.₄ on 4H-SiC", "family": "amorphous insulators on GaN and silicon carbide", "design": {"channel": "4H-SiC", "host": "Hf", "guest": "P", "share": 0.4, "nitrogen": 0.2}, "what": "one periodic stack of amorphous Hf₀.₆P₀.₄O₁.₆N₀.₄ and 4H-SiC(0001), with two interfaces", "formula": "Hf21C120H24N16O65P14Si120", "method": "Quenched from the melt with the learned potential PET-MAD, and partly relaxed in r²SCAN with the channel's inner planes held. The barriers use this stack's line-up, HSE06 edges for the channel, and dielectric-dependent PBE0 edges for the vibrating glass. The channel is two mirrored halves, whose backs are capped with hydrogen and face each other across a gap.", "check_against_measurements": {"summary": "Barriers for holes were compared with 18 photoemission values from three groups, mostly of simple oxides on GaN. A change of insulator within one group's values was 0.63 eV off, against 1.03 eV for predicting no change, but among the metal oxides alone it was hardly better than predicting no change. Barriers for electrons failed the same check (1.6 eV off, no better than no change), and oxynitrides, the interface's own dipole and the other properties are unchecked.", "properties": {"barrier for holes": {"bar": "missed, with an error in a change of 0.63 eV, where 0.5 was allowed and predicting no change gives 1.03", "least_change_taken_as_resolved": "0.65 eV"}}, "failed": {"barrier for electrons": "an error in a change of 1.63 eV, against a bar of 0.50 and 1.60 for predicting no change"}}, "known_limit": "Against 12 measured cases on GaN and SiC, ten of this method's conduction edges were within about 0.8 eV, as often high as low. MgO's was about 3 eV too low, and that of an oxide of Al and Ti 1.5 eV too high. So a change in the barrier for electrons between insulators was no better than predicting none.", "caveats": ["By our own rule, a cell is partly crystallised if its cations' strongest Bragg peak is over half a perfect crystal's. Glassy ones have 0.15 to 0.4 of it, and some lie between.", "The hybrid's gaps of these glasses can miss those of real films by about 2 eV either way. Silica's is 9.9 eV against a measured 8.9 (Afanas'ev and Stesmans, 2000), and MgO's barriers on GaN are 2.3 eV for holes and 0.1 for electrons, against a measured 1.2 and 2.8 (Supardan and colleagues, 2019)."], "against_photoemission": "This very pair wasn't compared. In the check's HfO₂ on 4H-SiC, the insulator's conduction edge over the channel's valence edge is 0.23 eV above one group's measured value, and the barrier for holes is 0.57 eV above one group's measured value. Nitrogen moves the valence edge, and this design may miss by another amount.", "quench_ps": 13.8, "partly_crystallised": false, "strongest_bragg_peak_of_the_cations": 0.205, "barriers_ev": {"electrons": 1.887, "holes": 1.194}, "r2scan_gap_at_one_k_point_ev": 2.226, "largest_force_left_ev_angstrom": 0.06, "structure_from_learned_potential": {"lattice_angstrom": [[9.228, 5.328, 0.0], [-9.228, 5.328, 0.0], [0.0, 0.0, 46.321]], "sites_fractional": [["Si", 0.9998, 0.5056, 0.5883], ["Si", 0.1646, 0.8355, 0.5897], ["Si", 0.0066, 0.0107, 0.5923], ["Si", 0.1672, 0.3432, 0.5877], ["Si", 0.332, 0.6704, 0.5929], ["Si", 0.331, 0.1685, 0.5909], ["Si", 0.5023, 0.507, 0.5913], ["Si", 0.6657, 0.8386, 0.5913], ["Si", 0.4966, 0.0035, 0.5927], ["Si", 0.6698, 0.3437, 0.5932], ["Si", 0.8323, 0.6766, 0.5921], ["Si", 0.8391, 0.1761, 0.5914], ["C", 0.1675, 0.6696, 0.5772], ["C", 0.3331, 0.0044, 0.5773], ["C", 0.1687, 0.1745, 0.5775], ["C", 0.3359, 0.5069, 0.5777], ["C", 0.4983, 0.8379, 0.5788], ["C", 0.5006, 0.3361, 0.5794], ["C", 0.6667, 0.6728, 0.577], ["C", 0.8367, 0.0073, 0.5797], ["C", 0.6686, 0.173, 0.5807], ["C", 0.8329, 0.5077, 0.5785], ["C", 0.9995, 0.8411, 0.5782], ["C", 0.9985, 0.338, 0.5755], ["Si", 0.1673, 0.6671, 0.5367], ["Si", 0.3335, 0.0007, 0.537], ["Si", 0.167, 0.1673, 0.5367], ["Si", 0.3344, 0.502, 0.5369], ["Si", 0.4991, 0.8336, 0.5377], ["Si", 0.5004, 0.3336, 0.5376], ["Si", 0.6666, 0.6678, 0.537], ["Si", 0.8342, 0.0011, 0.5376], ["Si", 0.6669, 0.1679, 0.538], ["Si", 0.8326, 0.5013, 0.5372], ["Si", 0.9993, 0.8348, 0.5373], ["Si", 0.9992, 0.3335, 0.5358], ["C", 0.1667, 0.5, 0.5238], ["C", 0.3333, 0.8333, 0.5238], ["C", 0.1667, 1.0, 0.5238], ["C", 0.3333, 0.3333, 0.5238], ["C", 0.5, 0.6667, 0.5238], ["C", 0.5, 0.1667, 0.5238], ["C", 0.6667, 0.5, 0.5238], ["C", 0.8333, 0.8333, 0.5238], ["C", 0.6667, 1.0, 0.5238], ["C", 0.8333, 0.3333, 0.5238], ["C", 0.0, 0.6667, 0.5238], ["C", 0.0, 0.1667, 0.5238], ["Si", 0.1667, 0.5, 0.4829], ["Si", 0.3333, 0.8333, 0.4829], ["Si", 0.1667, 1.0, 0.4829], ["Si", 0.3333, 0.3333, 0.4829], ["Si", 0.5, 0.6667, 0.4829], ["Si", 0.5, 0.1667, 0.4829], ["Si", 0.6667, 0.5, 0.4829], ["Si", 0.8333, 0.8333, 0.4829], ["Si", 0.6667, 1.0, 0.4829], ["Si", 0.8333, 0.3333, 0.4829], ["Si", 0.0, 0.6667, 0.4829], ["Si", 0.0, 0.1667, 0.4829], ["C", 0.1667, 0.6667, 0.4693], ["C", 0.3333, 0.0, 0.4693], ["C", 0.1667, 0.1667, 0.4693], ["C", 0.3333, 0.5, 0.4693], ["C", 0.5, 0.8333, 0.4693], ["C", 0.5, 0.3333, 0.4693], ["C", 0.6667, 0.6667, 0.4693], ["C", 0.8333, 0.0, 0.4693], ["C", 0.6667, 0.1667, 0.4693], ["C", 0.8333, 0.5, 0.4693], ["C", 0.0, 0.8333, 0.4693], ["C", 0.0, 0.3333, 0.4693], ["Si", 0.1667, 0.6667, 0.4285], ["Si", 0.3333, 0.0, 0.4285], ["Si", 0.1667, 0.1667, 0.4285], ["Si", 0.3333, 0.5, 0.4285], ["Si", 0.5, 0.8333, 0.4285], ["Si", 0.5, 0.3333, 0.4285], ["Si", 0.6667, 0.6667, 0.4285], ["Si", 0.8333, 0.0, 0.4285], ["Si", 0.6667, 0.1667, 0.4285], ["Si", 0.8333, 0.5, 0.4285], ["Si", 0.0, 0.8333, 0.4285], ["Si", 0.0, 0.3333, 0.4285], ["C", 1.0, 0.5, 0.4151], ["C", 0.1667, 0.8333, 0.4151], ["C", 0.0, 0.0, 0.4151], ["C", 0.1667, 0.3333, 0.4151], ["C", 0.3333, 0.6667, 0.4151], ["C", 0.3333, 0.1667, 0.4151], ["C", 0.5, 0.5, 0.4151], ["C", 0.6667, 0.8333, 0.4151], ["C", 0.5, 1.0, 0.4151], ["C", 0.6667, 0.3333, 0.4151], ["C", 0.8333, 0.6667, 0.4151], ["C", 0.8333, 0.1667, 0.4151], ["Si", 1.0, 0.5, 0.3742], ["Si", 0.1667, 0.8333, 0.3742], ["Si", 0.0, 0.0, 0.3742], ["Si", 0.1667, 0.3333, 0.3742], ["Si", 0.3333, 0.6667, 0.3742], ["Si", 0.3333, 0.1667, 0.3742], ["Si", 0.5, 0.5, 0.3742], ["Si", 0.6667, 0.8333, 0.3742], ["Si", 0.5, 1.0, 0.3742], ["Si", 0.6667, 0.3333, 0.3742], ["Si", 0.8333, 0.6667, 0.3742], ["Si", 0.8333, 0.1667, 0.3742], ["C", 0.1667, 0.6667, 0.3606], ["C", 0.3333, 0.0, 0.3606], ["C", 0.1667, 0.1667, 0.3606], ["C", 0.3333, 0.5, 0.3606], ["C", 0.5, 0.8333, 0.3606], ["C", 0.5, 0.3333, 0.3606], ["C", 0.6667, 0.6667, 0.3606], ["C", 0.8333, 0.0, 0.3606], ["C", 0.6667, 0.1667, 0.3606], ["C", 0.8333, 0.5, 0.3606], ["C", 0.0, 0.8333, 0.3606], ["C", 0.0, 0.3333, 0.3606], ["H", 0.1667, 0.6667, 0.3375], ["H", 0.3333, 0.0, 0.3375], ["H", 0.1667, 0.1667, 0.3375], ["H", 0.3333, 0.5, 0.3375], ["H", 0.5, 0.8333, 0.3375], ["H", 0.5, 0.3333, 0.3375], ["H", 0.6667, 0.6667, 0.3375], ["H", 0.8333, 0.0, 0.3375], ["H", 0.6667, 0.1667, 0.3375], ["H", 0.8333, 0.5, 0.3375], ["H", 0.0, 0.8333, 0.3375], ["H", 0.0, 0.3333, 0.3375], ["Si", 0.9993, 0.5074, 0.9983], ["Si", 0.1665, 0.8299, 1.0], ["Si", 0.0014, 0.0011, 0.9998], ["Si", 0.1647, 0.3285, 0.0001], ["Si", 0.3349, 0.6642, 0.0008], ["Si", 0.327, 0.1646, 0.0011], ["Si", 0.498, 0.4989, 0.9992], ["Si", 0.6675, 0.8348, 0.0002], ["Si", 0.4984, 0.0, 0.0009], ["Si", 0.6687, 0.3333, 0.999], ["Si", 0.8274, 0.6653, 0.001], ["Si", 0.834, 0.171, 0.9994], ["C", 0.1674, 0.666, 0.0133], ["C", 0.3299, 0.9986, 0.0134], ["C", 0.1636, 0.1651, 0.0151], ["C", 0.3315, 0.4954, 0.0134], ["C", 0.5006, 0.8338, 0.0138], ["C", 0.4997, 0.332, 0.0121], ["C", 0.662, 0.6659, 0.0141], ["C", 0.834, 0.0023, 0.0127], ["C", 0.6664, 0.1675, 0.0134], ["C", 0.8316, 0.5002, 0.0135], ["C", 0.9992, 0.8319, 0.013], ["C", 0.0015, 0.3385, 0.0122], ["Si", 0.1664, 0.6661, 0.0543], ["Si", 0.3323, 0.9995, 0.0545], ["Si", 0.1659, 0.1664, 0.0551], ["Si", 0.333, 0.4989, 0.0543], ["Si", 0.5004, 0.8335, 0.0545], ["Si", 0.5003, 0.3334, 0.0539], ["Si", 0.6654, 0.6663, 0.0546], ["Si", 0.8335, 0.0006, 0.054], ["Si", 0.6669, 0.1671, 0.0543], ["Si", 0.8331, 0.4997, 0.0543], ["Si", 0.0001, 0.8333, 0.0542], ["Si", 0.0005, 0.3348, 0.0538], ["C", 0.1667, 0.5, 0.0678], ["C", 0.3333, 0.8333, 0.0678], ["C", 0.1667, 1.0, 0.0678], ["C", 0.3333, 0.3333, 0.0678], ["C", 0.5, 0.6667, 0.0678], ["C", 0.5, 0.1667, 0.0678], ["C", 0.6667, 0.5, 0.0678], ["C", 0.8333, 0.8333, 0.0678], ["C", 0.6667, 1.0, 0.0678], ["C", 0.8333, 0.3333, 0.0678], ["C", 0.0, 0.6667, 0.0678], ["C", 0.0, 0.1667, 0.0678], ["Si", 0.1667, 0.5, 0.1087], ["Si", 0.3333, 0.8333, 0.1087], ["Si", 0.1667, 1.0, 0.1087], ["Si", 0.3333, 0.3333, 0.1087], ["Si", 0.5, 0.6667, 0.1087], ["Si", 0.5, 0.1667, 0.1087], ["Si", 0.6667, 0.5, 0.1087], ["Si", 0.8333, 0.8333, 0.1087], ["Si", 0.6667, 1.0, 0.1087], ["Si", 0.8333, 0.3333, 0.1087], ["Si", 0.0, 0.6667, 0.1087], ["Si", 0.0, 0.1667, 0.1087], ["C", 0.1667, 0.6667, 0.1223], ["C", 0.3333, 0.0, 0.1223], ["C", 0.1667, 0.1667, 0.1223], ["C", 0.3333, 0.5, 0.1223], ["C", 0.5, 0.8333, 0.1223], ["C", 0.5, 0.3333, 0.1223], ["C", 0.6667, 0.6667, 0.1223], ["C", 0.8333, 0.0, 0.1223], ["C", 0.6667, 0.1667, 0.1223], ["C", 0.8333, 0.5, 0.1223], ["C", 0.0, 0.8333, 0.1223], ["C", 0.0, 0.3333, 0.1223], ["Si", 0.1667, 0.6667, 0.1631], ["Si", 0.3333, 0.0, 0.1631], ["Si", 0.1667, 0.1667, 0.1631], ["Si", 0.3333, 0.5, 0.1631], ["Si", 0.5, 0.8333, 0.1631], ["Si", 0.5, 0.3333, 0.1631], ["Si", 0.6667, 0.6667, 0.1631], ["Si", 0.8333, 0.0, 0.1631], ["Si", 0.6667, 0.1667, 0.1631], ["Si", 0.8333, 0.5, 0.1631], ["Si", 0.0, 0.8333, 0.1631], ["Si", 0.0, 0.3333, 0.1631], ["C", 1.0, 0.5, 0.1765], ["C", 0.1667, 0.8333, 0.1765], ["C", 0.0, 0.0, 0.1765], ["C", 0.1667, 0.3333, 0.1765], ["C", 0.3333, 0.6667, 0.1765], ["C", 0.3333, 0.1667, 0.1765], ["C", 0.5, 0.5, 0.1765], ["C", 0.6667, 0.8333, 0.1765], ["C", 0.5, 1.0, 0.1765], ["C", 0.6667, 0.3333, 0.1765], ["C", 0.8333, 0.6667, 0.1765], ["C", 0.8333, 0.1667, 0.1765], ["Si", 1.0, 0.5, 0.2174], ["Si", 0.1667, 0.8333, 0.2174], ["Si", 0.0, 0.0, 0.2174], ["Si", 0.1667, 0.3333, 0.2174], ["Si", 0.3333, 0.6667, 0.2174], ["Si", 0.3333, 0.1667, 0.2174], ["Si", 0.5, 0.5, 0.2174], ["Si", 0.6667, 0.8333, 0.2174], ["Si", 0.5, 1.0, 0.2174], ["Si", 0.6667, 0.3333, 0.2174], ["Si", 0.8333, 0.6667, 0.2174], ["Si", 0.8333, 0.1667, 0.2174], ["C", 0.1667, 0.6667, 0.231], ["C", 0.3333, 0.0, 0.231], ["C", 0.1667, 0.1667, 0.231], ["C", 0.3333, 0.5, 0.231], ["C", 0.5, 0.8333, 0.231], ["C", 0.5, 0.3333, 0.231], ["C", 0.6667, 0.6667, 0.231], ["C", 0.8333, 0.0, 0.231], ["C", 0.6667, 0.1667, 0.231], ["C", 0.8333, 0.5, 0.231], ["C", 0.0, 0.8333, 0.231], ["C", 0.0, 0.3333, 0.231], ["H", 0.1667, 0.6667, 0.2541], ["H", 0.3333, 0.0, 0.2541], ["H", 0.1667, 0.1667, 0.2541], ["H", 0.3333, 0.5, 0.2541], ["H", 0.5, 0.8333, 0.2541], ["H", 0.5, 0.3333, 0.2541], ["H", 0.6667, 0.6667, 0.2541], ["H", 0.8333, 0.0, 0.2541], ["H", 0.6667, 0.1667, 0.2541], ["H", 0.8333, 0.5, 0.2541], ["H", 0.0, 0.8333, 0.2541], ["H", 0.0, 0.3333, 0.2541], ["Hf", 0.4709, 0.0218, 0.9252], ["P", 0.5445, 0.1741, 0.7606], ["O", 0.8397, 0.1962, 0.9648], ["P", 0.814, 0.1675, 0.7608], ["O", 0.7401, 0.7351, 0.6915], ["O", 0.9895, 0.7425, 0.9255], ["O", 0.0581, 0.4022, 0.6684], ["N", 0.3236, 0.3574, 0.8443], ["O", 0.5219, 0.519, 0.7851], ["O", 0.9973, 0.2081, 0.8308], ["O", 0.5376, 0.3473, 0.6734], ["N", 0.6199, 0.7382, 0.7519], ["O", 0.1031, 0.973, 0.7628], ["O", 0.4687, 0.621, 0.6743], ["O", 0.4905, 0.9521, 0.852], ["O", 0.3193, 0.6601, 0.628], ["Hf", 0.6753, 0.3956, 0.8659], ["O", 0.8781, 0.2126, 0.6283], ["O", 0.3271, 0.6692, 0.7122], ["O", 0.6271, 0.5213, 0.8411], ["Hf", 0.1596, 0.1751, 0.8284], ["O", 0.3854, 0.781, 0.7909], ["O", 0.2671, 0.7121, 0.8692], ["O", 0.4999, 0.5009, 0.963], ["P", 0.0777, 0.6814, 0.9416], ["O", 0.3218, 0.9623, 0.8097], ["O", 0.1712, 0.811, 0.9638], ["O", 0.6672, 0.6668, 0.9193], ["O", 0.3477, 0.5699, 0.9005], ["N", 0.0727, 0.7939, 0.7182], ["P", 0.2562, 0.8074, 0.7965], ["O", 0.8257, 0.1968, 0.7284], ["P", 0.162, 0.1581, 0.9496], ["O", 0.3074, 0.1488, 0.627], ["Hf", 0.4769, 0.3535, 0.8129], ["N", 0.9907, 0.5291, 0.9605], ["N", 0.5066, 0.4192, 0.8926], ["O", 0.2792, 0.199, 0.7349], ["O", 0.4833, 0.2181, 0.9216], ["O", 0.9962, 0.4823, 0.6243], ["Hf", 0.5527, 0.7563, 0.7102], ["O", 0.929, 0.2498, 0.9037], ["O", 0.709, 0.2454, 0.6709], ["O", 0.5744, 0.7665, 0.8574], ["O", 0.2256, 0.7507, 0.6753], ["P", 0.5595, 0.5681, 0.7535], ["N", 0.1602, 0.6449, 0.9185], ["Hf", 0.6368, 0.0968, 0.7028], ["O", 0.6831, 0.3702, 0.6292], ["P", 0.6852, 0.3705, 0.6629], ["O", 0.8112, 0.6687, 0.9663], ["N", 0.6481, 0.1134, 0.7734], ["O", 0.6676, 0.8403, 0.6263], ["O", 0.299, 0.1604, 0.9658], ["P", 0.8027, 0.0941, 0.8987], ["O", 0.1635, 0.2971, 0.9644], ["O", 0.8186, 0.0283, 0.7675], ["Hf", 0.6046, 0.4401, 0.9317], ["P", 0.1743, 0.1196, 0.649], ["Hf", 0.5908, 0.8851, 0.7753], ["O", 0.3509, 0.6578, 0.9663], ["O", 0.5177, 0.9097, 0.7348], ["P", 0.0142, 0.3574, 0.6375], ["O", 0.4795, 0.0042, 0.6275], ["O", 0.5122, 0.5166, 0.6259], ["N", 0.3739, 0.0501, 0.7583], ["N", 0.6546, 0.5137, 0.7356], ["N", 0.4485, 0.8218, 0.914], ["N", 0.1848, 0.1707, 0.9167], ["O", 0.8957, 0.719, 0.7583], ["O", 0.6828, 0.1176, 0.9148], ["O", 0.1585, 0.7219, 0.8219], ["Hf", 0.474, 0.3386, 0.7154], ["O", 0.5703, 0.2908, 0.7835], ["Hf", 0.8551, 0.3384, 0.9357], ["O", 0.4206, 0.4902, 0.7337], ["O", 0.6723, 0.9581, 0.8183], ["Hf", 0.8388, 0.6501, 0.7129], ["Hf", 0.2691, 0.5924, 0.6693], ["O", 0.1602, 0.8274, 0.6239], ["P", 0.0571, 0.8096, 0.7523], ["N", 0.2756, 0.2005, 0.7915], ["Hf", 0.8598, 0.8266, 0.937], ["Hf", 0.5039, 0.6931, 0.9381], ["P", 0.264, 0.1117, 0.7627], ["Hf", 0.6574, 0.6841, 0.6496], ["O", 0.5004, 0.2339, 0.8494], ["N", 0.7547, 0.0566, 0.8654], ["O", 0.4166, 0.0047, 0.693], ["P", 0.6154, 0.9215, 0.8505], ["O", 0.8192, 0.6831, 0.6268], ["O", 0.1474, 0.3592, 0.623], ["N", 0.1746, 0.771, 0.7655], ["O", 0.2022, 0.249, 0.6652], ["O", 0.6828, 0.3421, 0.9631], ["O", 0.6481, 0.9316, 0.6866], ["Hf", 0.466, 0.539, 0.8661], ["Hf", 0.3077, 0.9361, 0.6538], ["O", 0.8235, 0.9757, 0.9123], ["O", 0.036, 0.0458, 0.6281], ["Hf", 0.2922, 0.8359, 0.7208], ["O", 0.1896, 0.0417, 0.8542], ["N", 0.5865, 0.2366, 0.7287], ["P", 0.3009, 0.6926, 0.9003], ["N", 0.0177, 0.0123, 0.9623], ["O", 0.9125, 0.2897, 0.7813], ["O", 0.6738, 0.8316, 0.9641], ["O", 0.7674, 0.4299, 0.9081], ["O", 0.8047, 0.3509, 0.8424], ["Hf", 0.8198, 0.1998, 0.8225], ["O", 0.4888, 0.0009, 0.9663], ["Hf", 0.2792, 0.8988, 0.8522], ["O", 0.1691, 0.0012, 0.668], ["O", 0.323, 0.9884, 0.8934], ["O", 0.8028, 0.5119, 0.6769], ["Hf", 0.3353, 0.192, 0.8883]]}, "structure_after_r2scan": {"lattice_angstrom": [[9.228, 5.328, 0.0], [-9.228, 5.328, 0.0], [0.0, 0.0, 46.321]], "sites_fractional": [["Si", 0.9997, 0.5027, 0.589], ["Si", 0.1638, 0.8325, 0.5901], ["Si", 0.0085, 0.008, 0.5929], ["Si", 0.1676, 0.3406, 0.5881], ["Si", 0.333, 0.6678, 0.5933], ["Si", 0.3323, 0.1686, 0.5906], ["Si", 0.5043, 0.5054, 0.5917], ["Si", 0.6663, 0.8365, 0.5916], ["Si", 0.4955, 0.9997, 0.593], ["Si", 0.6692, 0.3387, 0.5935], ["Si", 0.832, 0.6737, 0.593], ["Si", 0.838, 0.1718, 0.5911], ["C", 0.1675, 0.667, 0.5775], ["C", 0.3324, 0.0023, 0.5776], ["C", 0.1686, 0.1726, 0.5774], ["C", 0.3364, 0.5043, 0.578], ["C", 0.4988, 0.8356, 0.5788], ["C", 0.5022, 0.335, 0.5792], ["C", 0.6677, 0.6714, 0.5771], ["C", 0.8379, 0.0047, 0.5797], ["C", 0.6676, 0.1694, 0.5805], ["C", 0.8328, 0.5047, 0.579], ["C", 0.9994, 0.8382, 0.5784], ["C", 0.9988, 0.3358, 0.5757], ["Si", 0.1673, 0.6666, 0.5371], ["Si", 0.3333, 0.0002, 0.5372], ["Si", 0.1668, 0.1671, 0.5368], ["Si", 0.3346, 0.5015, 0.5372], ["Si", 0.499, 0.833, 0.5379], ["Si", 0.5008, 0.3335, 0.5377], ["Si", 0.6669, 0.6675, 0.5372], ["Si", 0.8345, 0.0005, 0.5378], ["Si", 0.6666, 0.167, 0.5381], ["Si", 0.8326, 0.501, 0.5376], ["Si", 0.9991, 0.8343, 0.5376], ["Si", 0.9994, 0.3334, 0.536], ["C", 0.1667, 0.5, 0.5238], ["C", 0.3333, 0.8333, 0.5238], ["C", 0.1667, 1.0, 0.5238], ["C", 0.3333, 0.3333, 0.5238], ["C", 0.5, 0.6667, 0.5238], ["C", 0.5, 0.1667, 0.5238], ["C", 0.6667, 0.5, 0.5238], ["C", 0.8333, 0.8333, 0.5238], ["C", 0.6667, 1.0, 0.5238], ["C", 0.8333, 0.3333, 0.5238], ["C", 0.0, 0.6667, 0.5238], ["C", 0.0, 0.1667, 0.5238], ["Si", 0.1667, 0.5, 0.4829], ["Si", 0.3333, 0.8333, 0.4829], ["Si", 0.1667, 1.0, 0.4829], ["Si", 0.3333, 0.3333, 0.4829], ["Si", 0.5, 0.6667, 0.4829], ["Si", 0.5, 0.1667, 0.4829], ["Si", 0.6667, 0.5, 0.4829], ["Si", 0.8333, 0.8333, 0.4829], ["Si", 0.6667, 1.0, 0.4829], ["Si", 0.8333, 0.3333, 0.4829], ["Si", 0.0, 0.6667, 0.4829], ["Si", 0.0, 0.1667, 0.4829], ["C", 0.1667, 0.6667, 0.4693], ["C", 0.3333, 0.0, 0.4693], ["C", 0.1667, 0.1667, 0.4693], ["C", 0.3333, 0.5, 0.4693], ["C", 0.5, 0.8333, 0.4693], ["C", 0.5, 0.3333, 0.4693], ["C", 0.6667, 0.6667, 0.4693], ["C", 0.8333, 0.0, 0.4693], ["C", 0.6667, 0.1667, 0.4693], ["C", 0.8333, 0.5, 0.4693], ["C", 0.0, 0.8333, 0.4693], ["C", 0.0, 0.3333, 0.4693], ["Si", 0.1667, 0.6667, 0.4285], ["Si", 0.3333, 0.0, 0.4285], ["Si", 0.1667, 0.1667, 0.4285], ["Si", 0.3333, 0.5, 0.4285], ["Si", 0.5, 0.8333, 0.4285], ["Si", 0.5, 0.3333, 0.4285], ["Si", 0.6667, 0.6667, 0.4285], ["Si", 0.8333, 0.0, 0.4285], ["Si", 0.6667, 0.1667, 0.4285], ["Si", 0.8333, 0.5, 0.4285], ["Si", 0.0, 0.8333, 0.4285], ["Si", 0.0, 0.3333, 0.4285], ["C", 1.0, 0.5, 0.4151], ["C", 0.1667, 0.8333, 0.4151], ["C", 0.0, 0.0, 0.4151], ["C", 0.1667, 0.3333, 0.4151], ["C", 0.3333, 0.6667, 0.4151], ["C", 0.3333, 0.1667, 0.4151], ["C", 0.5, 0.5, 0.4151], ["C", 0.6667, 0.8333, 0.4151], ["C", 0.5, 1.0, 0.4151], ["C", 0.6667, 0.3333, 0.4151], ["C", 0.8333, 0.6667, 0.4151], ["C", 0.8333, 0.1667, 0.4151], ["Si", 1.0, 0.5, 0.3742], ["Si", 0.1667, 0.8333, 0.3742], ["Si", 0.0, 0.0, 0.3742], ["Si", 0.1667, 0.3333, 0.3742], ["Si", 0.3333, 0.6667, 0.3742], ["Si", 0.3333, 0.1667, 0.3742], ["Si", 0.5, 0.5, 0.3742], ["Si", 0.6667, 0.8333, 0.3742], ["Si", 0.5, 1.0, 0.3742], ["Si", 0.6667, 0.3333, 0.3742], ["Si", 0.8333, 0.6667, 0.3742], ["Si", 0.8333, 0.1667, 0.3742], ["C", 0.1667, 0.6667, 0.3606], ["C", 0.3333, 0.0, 0.3606], ["C", 0.1667, 0.1667, 0.3606], ["C", 0.3333, 0.5, 0.3606], ["C", 0.5, 0.8333, 0.3606], ["C", 0.5, 0.3333, 0.3606], ["C", 0.6667, 0.6667, 0.3606], ["C", 0.8333, 0.0, 0.3606], ["C", 0.6667, 0.1667, 0.3606], ["C", 0.8333, 0.5, 0.3606], ["C", 0.0, 0.8333, 0.3606], ["C", 0.0, 0.3333, 0.3606], ["H", 0.1667, 0.6667, 0.3375], ["H", 0.3333, 0.0, 0.3375], ["H", 0.1667, 0.1667, 0.3375], ["H", 0.3333, 0.5, 0.3375], ["H", 0.5, 0.8333, 0.3375], ["H", 0.5, 0.3333, 0.3375], ["H", 0.6667, 0.6667, 0.3375], ["H", 0.8333, 0.0, 0.3375], ["H", 0.6667, 0.1667, 0.3375], ["H", 0.8333, 0.5, 0.3375], ["H", 0.0, 0.8333, 0.3375], ["H", 0.0, 0.3333, 0.3375], ["Si", 0.9983, 0.5024, 0.999], ["Si", 0.1666, 0.8254, 0.9998], ["Si", 0.0013, 0.9967, 0.0], ["Si", 0.1643, 0.3243, 0.9999], ["Si", 0.3353, 0.6603, 0.0008], ["Si", 0.3272, 0.1614, 0.0011], ["Si", 0.4982, 0.4946, 0.9994], ["Si", 0.6669, 0.8308, 0.0], ["Si", 0.4982, 0.9968, 0.0006], ["Si", 0.6687, 0.3298, 0.9992], ["Si", 0.8287, 0.6629, 0.0016], ["Si", 0.8335, 0.1669, 0.9995], ["C", 0.1678, 0.6624, 0.0136], ["C", 0.3299, 0.9955, 0.0132], ["C", 0.1639, 0.1621, 0.0152], ["C", 0.3312, 0.4915, 0.0134], ["C", 0.5004, 0.8311, 0.0137], ["C", 0.4996, 0.3283, 0.0123], ["C", 0.6621, 0.6628, 0.0142], ["C", 0.8337, 0.9986, 0.0126], ["C", 0.6661, 0.1639, 0.0135], ["C", 0.8311, 0.4969, 0.0139], ["C", 0.0004, 0.829, 0.0133], ["C", 0.0013, 0.3343, 0.0124], ["Si", 0.1665, 0.6656, 0.0543], ["Si", 0.3321, 0.9988, 0.0542], ["Si", 0.1658, 0.1658, 0.055], ["Si", 0.3328, 0.498, 0.0542], ["Si", 0.5005, 0.8331, 0.0543], ["Si", 0.5003, 0.3327, 0.0539], ["Si", 0.6651, 0.6657, 0.0545], ["Si", 0.8333, 0.9998, 0.0539], ["Si", 0.6667, 0.1664, 0.0541], ["Si", 0.8328, 0.499, 0.0543], ["Si", 0.0006, 0.8329, 0.0542], ["Si", 0.0006, 0.3341, 0.0538], ["C", 0.1667, 0.5, 0.0678], ["C", 0.3333, 0.8333, 0.0678], ["C", 0.1667, 1.0, 0.0678], ["C", 0.3333, 0.3333, 0.0678], ["C", 0.5, 0.6667, 0.0678], ["C", 0.5, 0.1667, 0.0678], ["C", 0.6667, 0.5, 0.0678], ["C", 0.8333, 0.8333, 0.0678], ["C", 0.6667, 1.0, 0.0678], ["C", 0.8333, 0.3333, 0.0678], ["C", 0.0, 0.6667, 0.0678], ["C", 0.0, 0.1667, 0.0678], ["Si", 0.1667, 0.5, 0.1087], ["Si", 0.3333, 0.8333, 0.1087], ["Si", 0.1667, 1.0, 0.1087], ["Si", 0.3333, 0.3333, 0.1087], ["Si", 0.5, 0.6667, 0.1087], ["Si", 0.5, 0.1667, 0.1087], ["Si", 0.6667, 0.5, 0.1087], ["Si", 0.8333, 0.8333, 0.1087], ["Si", 0.6667, 1.0, 0.1087], ["Si", 0.8333, 0.3333, 0.1087], ["Si", 0.0, 0.6667, 0.1087], ["Si", 0.0, 0.1667, 0.1087], ["C", 0.1667, 0.6667, 0.1223], ["C", 0.3333, 0.0, 0.1223], ["C", 0.1667, 0.1667, 0.1223], ["C", 0.3333, 0.5, 0.1223], ["C", 0.5, 0.8333, 0.1223], ["C", 0.5, 0.3333, 0.1223], ["C", 0.6667, 0.6667, 0.1223], ["C", 0.8333, 0.0, 0.1223], ["C", 0.6667, 0.1667, 0.1223], ["C", 0.8333, 0.5, 0.1223], ["C", 0.0, 0.8333, 0.1223], ["C", 0.0, 0.3333, 0.1223], ["Si", 0.1667, 0.6667, 0.1631], ["Si", 0.3333, 0.0, 0.1631], ["Si", 0.1667, 0.1667, 0.1631], ["Si", 0.3333, 0.5, 0.1631], ["Si", 0.5, 0.8333, 0.1631], ["Si", 0.5, 0.3333, 0.1631], ["Si", 0.6667, 0.6667, 0.1631], ["Si", 0.8333, 0.0, 0.1631], ["Si", 0.6667, 0.1667, 0.1631], ["Si", 0.8333, 0.5, 0.1631], ["Si", 0.0, 0.8333, 0.1631], ["Si", 0.0, 0.3333, 0.1631], ["C", 1.0, 0.5, 0.1765], ["C", 0.1667, 0.8333, 0.1765], ["C", 0.0, 0.0, 0.1765], ["C", 0.1667, 0.3333, 0.1765], ["C", 0.3333, 0.6667, 0.1765], ["C", 0.3333, 0.1667, 0.1765], ["C", 0.5, 0.5, 0.1765], ["C", 0.6667, 0.8333, 0.1765], ["C", 0.5, 1.0, 0.1765], ["C", 0.6667, 0.3333, 0.1765], ["C", 0.8333, 0.6667, 0.1765], ["C", 0.8333, 0.1667, 0.1765], ["Si", 1.0, 0.5, 0.2174], ["Si", 0.1667, 0.8333, 0.2174], ["Si", 0.0, 0.0, 0.2174], ["Si", 0.1667, 0.3333, 0.2174], ["Si", 0.3333, 0.6667, 0.2174], ["Si", 0.3333, 0.1667, 0.2174], ["Si", 0.5, 0.5, 0.2174], ["Si", 0.6667, 0.8333, 0.2174], ["Si", 0.5, 1.0, 0.2174], ["Si", 0.6667, 0.3333, 0.2174], ["Si", 0.8333, 0.6667, 0.2174], ["Si", 0.8333, 0.1667, 0.2174], ["C", 0.1667, 0.6667, 0.231], ["C", 0.3333, 0.0, 0.231], ["C", 0.1667, 0.1667, 0.231], ["C", 0.3333, 0.5, 0.231], ["C", 0.5, 0.8333, 0.231], ["C", 0.5, 0.3333, 0.231], ["C", 0.6667, 0.6667, 0.231], ["C", 0.8333, 0.0, 0.231], ["C", 0.6667, 0.1667, 0.231], ["C", 0.8333, 0.5, 0.231], ["C", 0.0, 0.8333, 0.231], ["C", 0.0, 0.3333, 0.231], ["H", 0.1667, 0.6667, 0.2541], ["H", 0.3333, 0.0, 0.2541], ["H", 0.1667, 0.1667, 0.2541], ["H", 0.3333, 0.5, 0.2541], ["H", 0.5, 0.8333, 0.2541], ["H", 0.5, 0.3333, 0.2541], ["H", 0.6667, 0.6667, 0.2541], ["H", 0.8333, 0.0, 0.2541], ["H", 0.6667, 0.1667, 0.2541], ["H", 0.8333, 0.5, 0.2541], ["H", 0.0, 0.8333, 0.2541], ["H", 0.0, 0.3333, 0.2541], ["Hf", 0.4707, 0.0072, 0.9246], ["P", 0.5412, 0.1411, 0.7607], ["O", 0.841, 0.1907, 0.9648], ["P", 0.81, 0.1329, 0.7607], ["O", 0.7336, 0.6985, 0.6932], ["O", 0.9924, 0.7312, 0.9253], ["O", 0.0457, 0.382, 0.6689], ["N", 0.3163, 0.325, 0.8451], ["O", 0.5099, 0.4793, 0.7848], ["O", 0.991, 0.1832, 0.8292], ["O", 0.5311, 0.3149, 0.6735], ["N", 0.6213, 0.7076, 0.7538], ["O", 0.1023, 0.9421, 0.7628], ["O", 0.4636, 0.5949, 0.674], ["O", 0.49, 0.9305, 0.855], ["O", 0.3217, 0.6578, 0.6285], ["Hf", 0.6734, 0.3749, 0.8659], ["O", 0.8759, 0.2034, 0.6277], ["O", 0.3149, 0.6307, 0.7119], ["O", 0.6187, 0.4944, 0.8408], ["Hf", 0.1517, 0.1467, 0.8286], ["O", 0.3798, 0.7407, 0.7923], ["O", 0.2607, 0.6892, 0.8701], ["O", 0.5007, 0.492, 0.9633], ["P", 0.0778, 0.6691, 0.942], ["O", 0.3287, 0.9301, 0.8106], ["O", 0.1719, 0.8017, 0.9636], ["O", 0.6704, 0.6526, 0.9201], ["O", 0.346, 0.5511, 0.9009], ["N", 0.0684, 0.7611, 0.719], ["P", 0.2544, 0.7736, 0.7976], ["O", 0.8176, 0.153, 0.728], ["P", 0.1607, 0.1501, 0.9496], ["O", 0.3152, 0.1611, 0.6263], ["Hf", 0.4719, 0.3191, 0.8134], ["N", 0.9881, 0.5203, 0.9616], ["N", 0.5036, 0.4022, 0.8925], ["O", 0.2842, 0.1748, 0.7366], ["O", 0.4829, 0.203, 0.921], ["O", 0.9942, 0.4748, 0.6249], ["Hf", 0.5408, 0.7142, 0.7123], ["O", 0.929, 0.2377, 0.9035], ["O", 0.6973, 0.2096, 0.6703], ["O", 0.5761, 0.7464, 0.8592], ["O", 0.2178, 0.72, 0.6755], ["P", 0.5621, 0.5378, 0.7544], ["N", 0.1546, 0.6208, 0.9196], ["Hf", 0.6319, 0.0582, 0.7022], ["O", 0.6824, 0.3522, 0.6297], ["P", 0.6791, 0.3393, 0.6632], ["O", 0.819, 0.6694, 0.967], ["N", 0.6439, 0.0794, 0.7734], ["O", 0.6682, 0.8387, 0.6266], ["O", 0.2998, 0.1575, 0.9658], ["P", 0.8035, 0.0816, 0.8987], ["O", 0.1609, 0.2895, 0.9642], ["O", 0.8158, 0.9965, 0.7692], ["Hf", 0.6023, 0.4252, 0.9314], ["P", 0.1858, 0.1179, 0.6489], ["Hf", 0.5861, 0.8519, 0.7764], ["O", 0.3537, 0.651, 0.9666], ["O", 0.5111, 0.87, 0.7354], ["P", 0.0088, 0.3473, 0.6377], ["O", 0.4753, 0.9938, 0.6277], ["O", 0.5187, 0.5166, 0.6261], ["N", 0.3713, 0.0169, 0.7591], ["N", 0.6555, 0.4778, 0.7376], ["N", 0.4414, 0.8032, 0.9148], ["N", 0.1828, 0.158, 0.9167], ["O", 0.8947, 0.6877, 0.7598], ["O", 0.6823, 0.1021, 0.9146], ["O", 0.1518, 0.6931, 0.8226], ["Hf", 0.474, 0.308, 0.7158], ["O", 0.565, 0.2557, 0.784], ["Hf", 0.8597, 0.3319, 0.9356], ["O", 0.431, 0.4729, 0.7318], ["O", 0.6642, 0.9318, 0.8193], ["Hf", 0.8349, 0.6152, 0.714], ["Hf", 0.2653, 0.5643, 0.6688], ["O", 0.1552, 0.8205, 0.6243], ["P", 0.0547, 0.7774, 0.7532], ["N", 0.2713, 0.1634, 0.793], ["Hf", 0.8632, 0.817, 0.9366], ["Hf", 0.5048, 0.6786, 0.9386], ["P", 0.263, 0.0797, 0.7637], ["Hf", 0.6582, 0.6844, 0.6508], ["O", 0.4991, 0.2085, 0.8505], ["N", 0.7564, 0.0384, 0.8656], ["O", 0.413, 0.9682, 0.6936], ["P", 0.6148, 0.9007, 0.8519], ["O", 0.8178, 0.6792, 0.6277], ["O", 0.1468, 0.3553, 0.6237], ["N", 0.1734, 0.7406, 0.7664], ["O", 0.2049, 0.2419, 0.6663], ["O", 0.6833, 0.3356, 0.9633], ["O", 0.6389, 0.8883, 0.6865], ["Hf", 0.4595, 0.515, 0.8654], ["Hf", 0.3044, 0.9069, 0.6544], ["O", 0.8243, 0.9641, 0.9127], ["O", 0.0437, 0.0395, 0.6287], ["Hf", 0.2848, 0.7996, 0.721], ["O", 0.1818, 0.0132, 0.8543], ["N", 0.5819, 0.2014, 0.7285], ["P", 0.2965, 0.671, 0.9012], ["N", 0.0184, 0.0039, 0.9626], ["O", 0.9078, 0.2621, 0.7796], ["O", 0.6721, 0.823, 0.964], ["O", 0.7656, 0.4159, 0.9081], ["O", 0.7972, 0.3234, 0.8422], ["Hf", 0.813, 0.1741, 0.8216], ["O", 0.4899, 0.9965, 0.966], ["Hf", 0.2772, 0.8754, 0.853], ["O", 0.1921, 0.0034, 0.6676], ["O", 0.3181, 0.9694, 0.8938], ["O", 0.7975, 0.4757, 0.6783], ["Hf", 0.3298, 0.173, 0.8879]]}, "definitions": "The barrier for holes is the channel's valence edge less the insulator's, and that for electrons is the insulator's conduction edge less the channel's. By our own rule, the glass's valence edge passes over one filled level for every 20 anions, which in oxides usually puts it 0.2 to 0.7 eV under the highest, and with nitrogen can put it further. Its conduction edge passes over up to as many empty levels that are spread over fewer than ten atoms.", "run_times": ["r²SCAN and HSE06 on the channel's crystal (8 atoms): 8 s on 16 vCPUs (Intel Xeon).", "melt, quench and vibrations of the glass with PET-MAD, 6 runs (105 atoms): 965 to 1,811 s each on 4 vCPUs (AMD EPYC, Intel Xeon).", "r²SCAN relaxation of the glass in the DFT code, 6 runs (105 atoms): 130 to 598 s each on 16 vCPUs (AMD EPYC, Intel Xeon).", "levels of the glass in the DFT code, once with HSE06 and twice with dielectric-dependent PBE0, 6 runs (105 atoms): 402 to 1,200 s each on 16 vCPUs (AMD EPYC, Intel Xeon).", "melt and quench of the insulator on the channel with PET-MAD, 10 runs (284 atoms): 793 to 1,548 s each on 16 vCPUs (AMD EPYC, Intel Xeon).", "r²SCAN relaxation of the stack in the DFT code, 10 runs (380 atoms): 249 to 449 s each on 16 vCPUs (AMD EPYC, Intel Xeon)."]}